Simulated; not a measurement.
{"formula": "NdRu2P2", "space_group": "I4/mmm", "property": "surface energy and work function", "of": {"face": "(0 0 1)", "termination": "half a plane of Nd, with P at 1.45 Å beneath it as cut"}, "method": {"name": "r²SCAN on a slab", "program": "our DFT code", "known_error": "In our r²SCAN tests, work functions were 0.2 eV too low on average and up to 0.7 (37 faces of 16 crystals), and five elements' mean surface energies within 21% of measurement; compounds' are untested."}, "notes": ["The surface stress is rough: in our test on one face of a metal, it went from 0.8 to 1.9 N/m with the mesh and the thickness.", "The cut leaves half of one plane on each side, and a face that ends in a whole plane can have very different values.", "The cut breaks 24.7 Nd–P (3.19 Å) and 24.7 Nd–Ru (3.29 Å) bonds per nm², for the two new faces together.", "The slab is bare and stoichiometric. A learned potential (PET-OMat) chose its cut and starting positions, from which r²SCAN relaxed it. A reconstruction may have been missed, and no other thickness was tried.", "The remaining notes are on the crystal's structure and ground state.", "Nd is calculated as trivalent, with its 4f electrons held in the core, so their moment and levels are left out. Its PAW file is pslibrary's, regenerated with an added f projector that was set by agreement with VASP."], "structure": {"cell": {"a": 4.027, "c": 10.419}, "sites": [["Nd", "2a", 0, 0, 0], ["Ru", "4d", 0, 0.5, 0.25], ["P", "4e", 0, 0, 0.3611]], "relaxed_in": "r²SCAN", "starting_structure": "a calculated one from the Materials Project", "slab": {"atoms": 30, "thickness_A": 15.6, "surface_cell": {"a": 4.03, "b": 8.05, "gamma": 90.0}}}, "values": {"surface_energy_J_per_m2": 1.09, "work_function_eV": 2.26, "tensile_surface_stress_averaged_over_directions_N_per_m": 0.3, "outer_atoms_move_out_from_slab_middle_A": {"Nd": -0.4}}, "ground_state": {"method": "r²SCAN", "program": "our DFT code", "energy_above_hull_meV_per_atom": 0, "magnetic_order_without_4f_moments": "none"}, "notes_on_the_results": {"notes": ["Another cut of this face gives 1.11 J/m², as the mean of its two sides."]}, "run_times": {"this_property": ["The learned potential PET-OMat, first guess at the structure, which DFT may not use (5 atoms): 10 s on 4 vCPUs (Intel Xeon).", "The learned potential PET-OMat, screening and relaxations of candidate slabs, 3 runs (at most 112 atoms): from 49 s (1 face) to 2.1 min (12 faces) on 16 vCPUs (AMD EPYC), summing to 3.9 min.", "Our DFT code, r²SCAN relaxation in a fixed cell, 4 runs (cell with vacuum): from 19 s (15 atoms, 81 k-points, 5 steps) to 84 s (30 atoms, 45 k-points, 9 steps) on 16 vCPUs (AMD EPYC), summing to 2.9 min.", "Our DFT code, r²SCAN single point, 4 runs: from 43 s (5 atoms, 2,548 k-points) to 63 s (5 atoms, 2,450 k-points) on 4 vCPUs (AMD EPYC), summing to 3.8 min.", "Our DFT code, r²SCAN single point, 4 runs: from 29 s (20 atoms, 196 k-points, cell with vacuum) to 76 s (30 atoms, 98 k-points, cell with vacuum) on 16 vCPUs (AMD EPYC), summing to 3.3 min.", "Together these used 2.9 vCPU-hours.", "These runs were for 4 cuts of its faces together."]}}